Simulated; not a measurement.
{"formula": "MoC4O4F6", "space_group": "P-1", "property": "lattice thermal conductivity", "of": {"temperature_K": 600}, "method": {"name": "the phonons' Boltzmann equation with three-phonon, four-phonon and isotope scattering but none by spins, and wave-like tunnelling between branches, on forces from r²SCAN+U+rVV10", "program": "The DFT code, phono3py 4.13 and FourPhonon 1.3, with our own scripts for the force constants", "known_error": "In our tests near 300 K, some in PBEsol, crystals that were too anharmonic for this method or had imaginary modes came out at 0.3 to 4 times the measured value."}, "notes": ["The forces are those of the antiferromagnetic state that was calculated, at 0 K. Heat that the spins carry is left out, and so is their scattering of phonons. That scattering would lower the lattice's part, above all where the spins are disordered. In our test at 300 K, MnF₂, MnO and MnTe, and NiO and Fe₂O₃ with a U, came out at 0.7 to 1.4 times their measured conductivities, but Cr₂O₃ at 3.4 times.", "An element's sites are numbered in the order in which the structure lists them.", "Wavevectors q are in the reciprocal axes of the conventional cell.", "The remaining notes are on the crystal's structure and ground state.", "r²SCAN+U+rVV10 can choose the wrong magnetic order, or give one to a crystal that really has none."], "caution": "Some of these results are doubtful; see the notes after them.", "values": {"conductivity_W_per_m_K": null}, "structure": {"cell": {"a": 5.689, "b": 7.86, "c": 8.693, "alpha": 85.79, "beta": 83.55, "gamma": 79.98}, "sites": [["Mo", "2i", 0.1737, 0.076, 0.4498], ["C", "2i", 0.0344, 0.8498, 0.2287], ["C", "2i", 0.0403, 0.7701, 0.071], ["C", "2i", 0.3031, 0.7342, 0.6278], ["C", "2i", 0.4825, 0.5956, 0.7084], ["O", "2i", 0.0872, 0.7201, 0.6426], ["O", "2i", 0.1266, 0.1886, 0.6702], ["O", "2i", 0.1892, 0.9422, 0.2417], ["O", "2i", 0.398, 0.8554, 0.5557], ["F", "2i", 0.1379, 0.6024, 0.0817], ["F", "2i", 0.1734, 0.8482, 0.9593], ["F", "2i", 0.1794, 0.2171, 0.9717], ["F", "2i", 0.3416, 0.4764, 0.3964], ["F", "2i", 0.3804, 0.4713, 0.7838], ["F", "2i", 0.413, 0.3259, 0.1925]], "relaxed_in": "r²SCAN+U+rVV10 (U = 2.7 eV on Mo)", "starting_structure": "a measured one from the Crystallography Open Database"}, "ground_state": {"method": "r²SCAN+U+rVV10", "program": "dft", "energy_above_hull_meV_per_atom": 277, "magnetic_order": "antiferromagnetic"}, "notes_on_the_results": {"notes": ["The conductivity isn't settled, since at 600 K the calculated widths of its phonons are on average 35.8% of their frequencies, counting none as over 100%, and we trust this perturbation theory only up to 8%. Without four-phonon scattering, whose calculated rates are unsure once they are so high, the mean width would be 8.8%. The fitted force constants give no imaginary phonon.", "Much of the heat would pass by tunnelling between modes, which this method overestimates in a crystal of weakly bound layers, chains or molecules. The solution itself came to 1.90 W/(m K), as a mean over directions. That and the figures below may be far off, and count as no values. In our tests, crystals that were too anharmonic mostly came out at 0.4 to 0.9 times their measured conductivities, but CuI at 4 times. The force constants were fitted to the forces in 70 randomly displaced supercells, with Born charges found by perturbation theory with PBEsol+U, on the crystal as relaxed in that, with a U of 4.38 eV on Mo.", "By direction, the solution came to 2.42 W/(m K) along a, 1.87 along b and 1.49 along c, and its principal values are 1.37, 1.40 and 2.93. The lowest lies 21° from c. The lowest isn't settled, since much of it is tunnelling between modes, which this method overestimates across weakly bound layers or chains. The middle principal value, 1.40, may be too high, since 99% of it is tunnelling between modes, which this method overestimates across weakly bound chains or molecules.", "The heat capacity is 2.67 MJ/(m³ K). In displacements as large as classical thermal motion's, the cubic forces are 17% of the harmonic ones. The strongest bonds set that figure, which says little of a loosely held atom. Over all the modes, most of which carry little heat, the phonons' widths are on average 35.8% of their frequencies, and would be 8.8% without four-phonon scattering. Four-phonon collisions make 65% of the scattering of those that carry the heat.", "Half of the heat is carried by phonons below 154 cm⁻¹, and nine tenths below 1206, in a spectrum that reaches 1678 and whose widest gap runs from 866 to 1094. Half is carried by free paths of over 0.14 nm, in modes that hold 3.1% of the heat capacity. Half is carried by phonons that are faster than 0.82 km/s, and half by those that live longer than 0.21 ps. These medians follow whichever modes still carry the heat, so more scattering can raise them.", "By frequency, in steps of 200 cm⁻¹ from zero, the shares of the heat are 59, 19, 3, 2, 0, 6, 4, 0 and 6%. By branch, counted from the lowest at each wavevector, the first 6 carry 12, 12, 9, 1, 1 and 1%, and the other 84 together 64%.", "These are the 8 modes with the largest shares of the heat on this mesh of 175 wavevectors, each with its number of equivalent wavevectors, its frequency, speed and lifetime, and their joint share: branch 1 at q = (1/7, 0, 0), ×2, 13 cm⁻¹, 1.8 km/s, 0.54 ps, 2.6%; branch 2 at q = (0, 1/5, −1/5), ×2, 23 cm⁻¹, 1.9 km/s, 0.52 ps, 2.4%; branch 3 at q = (1/7, 0, 1/5), ×2, 39 cm⁻¹, 2.8 km/s, 0.20 ps, 2.2%; branch 3 at q = (0, 0, 1/5), ×2, 22 cm⁻¹, 2.7 km/s, 0.17 ps, 1.7%; branch 1 at q = (0, 0, 1/5), ×2, 12 cm⁻¹, 2.0 km/s, 0.29 ps, 1.6%; branch 1 at q = (1/7, 0, −1/5), ×2, 17 cm⁻¹, 1.3 km/s, 0.73 ps, 1.6%; branch 2 at q = (1/7, 1/5, −1/5), ×2, 26 cm⁻¹, 1.8 km/s, 0.33 ps, 1.3%; branch 1 at q = (1/7, 1/5, 1/5), ×2, 20 cm⁻¹, 1.5 km/s, 0.33 ps, 1.1%. The modes nearest Γ also stand for the longer waves that the mesh misses, so their shares, and those of the lowest frequencies, depend on the mesh. The four-phonon rates are sampled at random, so the lifetime and share of a mode that is scattered mostly that way can be far off.", "It would be 6% higher without four-phonon scattering, the same with one isotope of each element, and the same by relaxation times, which treat every collision as resisting the flow. Tunnelling between modes gives 99% of it, or 1.9 W/(m K), which is left out of the shares of the heat above. In grains of 100 nm, whose walls scatter every phonon, it is 1.90 W/(m K), or 100% as much. That includes 1.9 W/(m K) of tunnelling, which was calculated again with the walls' scattering added to the modes' widths. Of the heat in those grains, tunnelling aside, half is carried below 155 cm⁻¹ and nine tenths below 1206, and the lowest three branches carry 33%. Tunnelling isn't calculated again for the mean values without four-phonon scattering and with one isotope of each element, but is held at 1.9 W/(m K).", "By the fitted force constants, the lowest optical mode at Γ is 40 cm⁻¹, with 84% of its kinetic energy on F (27% on F1 and 25% on F5); and the lowest mode of the waves that double the cell, at q = (0, 1/2, 1/2), is 13 cm⁻¹, with 49% of its kinetic energy on F (19% on F5 and 17% on F4), 28% on Mo and 15% on O. Under 40 cm⁻¹ the fit can be off by tens of cm⁻¹, and can hide a weak instability. A mode can be low because its atoms are heavy, so these shares needn't show which atom is held most loosely.", "At 600 K its phonons are strongly damped. Heat then also shifts their frequencies, which is left out, and can change the value by a third or more. The widths and the four-phonon share may be too high, and the conductivity too low, since the crystal has stiff bonds, with phonons up to 1678 cm⁻¹, and where such bonds swing, as in a molecular ion, this method can overstate four-phonon scattering.", "In its harmonic spectrum, by frozen waves, a mode at Γ or on the zone's boundary is too soft, beside the calculation's noise, to be sure of its frequency or that it's real.", "The remaining notes are on the crystal's structure and ground state.", "Its volume ends 6% smaller than in the measured structure from which it began. The calculation leaves out thermal and zero-point expansion.", "The gap in r²SCAN+U+rVV10 may be too narrow, but a U on Mo or W can also open a gap in a crystal that is really a metal.", "A U works against bonds between atoms of Mo or W, and favours moments in their place: in our tests with r²SCAN, it removed the pairs of MoO₂'s measured structure, and took the real La₂Mo₂O₇ from 9 to 67 meV per atom above the hull. This crystal has such bonds, so its energy above the hull is probably too high. Here such atoms have moments and lie near enough to bond, so those moments, the structure and any gap may be false."]}, "run_times": {"this_property": ["Drawing of randomly displaced supercells: 16 s on 4 vCPUs (Intel Xeon).", "r²SCAN+U+rVV10 single point, 56 runs (spin-polarised): from 26 s (240 atoms, 1 k-point) to 4.4 min (300 atoms, 2 k-points) on 16 vCPUs, summing to 66 min.", "r²SCAN+U+rVV10 single point, 18 runs (spin-polarised): from 4 s (180 atoms, 2 k-points) to 6 s (300 atoms, 4 k-points) on one H100 GPU, summing to 82 s.", "PBEsol+U single point (60 atoms, 18 k-points, spin-polarised): 42 s on 4 vCPUs (Intel Xeon 6975P-C).", "PBEsol+U relaxation (60 atoms, 18 k-points, spin-polarised, 20 steps): 14 s on one H100 GPU.", "PBEsol+U relaxation, 2 runs (60 atoms, spin-polarised, 2 steps): 18 s (12 k-points) and 50 s (48 k-points) on 16 vCPUs (AMD EPYC).", "PBEsol+U single point with band energies, 2 runs (60 atoms, 48 k-points, spin-polarised): 98 s (bands at 76 k-points) and 1.7 min (bands at 67 k-points) on 16 vCPUs (AMD EPYC).", "PBEsol+U DFPT permittivity and Born charges with their ground state (60 atoms, 12 k-points, 16-point k-mesh for the field's response in a reduced basis, spin-polarised): 21 min on 16 vCPUs (Intel Xeon).", "phono3py and FourPhonon, phonon Boltzmann transport with three-phonon scattering and randomly sampled four-phonon processes, after a fit of force constants to given forces (30 atoms, 175 three-phonon q-points): 31 min on 32 vCPUs (AMD EPYC).", "Together these used 41 vCPU-hours and 96 s of an H100."]}}